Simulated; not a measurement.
{"formula": "Na3Sc2InSe6", "space_group": "C2/m", "property": "electric field gradients and quadrupole couplings", "method": {"name": "r²SCAN", "program": "dft", "known_error": "In our tests on 74 crystals, 83 quadrupole couplings of various elements lay typically 10% from the measured ones, and within 25% four times in five, though small ones can be far off."}, "notes": ["The gradients are for atoms at rest. Vzz is the tensor's principal value of largest size. A coupling is the size of eQVzz/h, for the isotope's tabulated quadrupole moment Q (Stone, IAEA, INDC(NDS)-0833, 2021). A site's number counts its element's sites in the structure's order.", "Spin–orbit coupling is left out, which can move the gradients at and beside In. In our tests it moved some heavy elements' by next to nothing, and Bi's in Bi₂Se₃ by over half.", "The remaining notes are on the crystal's structure and ground state.", "The gap in r²SCAN is typically 20 to 30% too narrow, by our tests."], "caution": "Some of these results are doubtful; see the notes after them.", "values": {"sites": {"Na1": {"Vzz_1e21_V_per_m2": -0.23, "asymmetry": 0.3, "isotope": "23Na", "quadrupole_coupling_size_MHz": 0.57, "highest_NQR_line_MHz": 0.289}, "Na2": {"Vzz_1e21_V_per_m2": -0.23, "asymmetry": 0.16, "isotope": "23Na", "quadrupole_coupling_size_MHz": 0.568, "highest_NQR_line_MHz": 0.285}, "Sc": {"Vzz_1e21_V_per_m2": 0.033, "asymmetry": 0.94, "isotope": "45Sc", "quadrupole_coupling_size_MHz": 0.178, "highest_NQR_line_MHz": 0.035}, "In": {"Vzz_1e21_V_per_m2": -0.3, "asymmetry": 0.04, "Vzz_axis": "at 56° to its shortest bond (to Se)", "isotope": "115In", "quadrupole_coupling_size_MHz": 5.56, "highest_NQR_line_MHz": 0.927}, "Se1": {"Vzz_1e21_V_per_m2": 8.89, "asymmetry": 0.04}, "Se2": {"Vzz_1e21_V_per_m2": 8.95, "asymmetry": 0.06}}}, "structure": {"cell": {"a": 6.85, "b": 11.864, "c": 7.276, "beta": 108.28}, "sites": [["Na", "2a", 0, 0, 0], ["Na", "4g", 0, 0.3354, 0], ["Sc", "4h", 0, 0.167, 0.5], ["In", "2d", 0, 0.5, 0.5], ["Se", "4i", 0.2362, 0, 0.7207], ["Se", "8j", 0.2424, 0.3314, 0.7211]], "relaxed_in": "r²SCAN", "starting_structure": "a calculated one from the Alexandria database"}, "ground_state": {"method": "r²SCAN", "program": "dft", "energy_above_hull_meV_per_atom": 16, "magnetic_order": "none"}, "notes_on_the_results": {"notes": ["By Löwdin's projections, In's p orbital along the axis of Vzz holds 0.55 electrons, and the two across it 0.54 each on average. These counts move charge from anions to cations, so they compare only between sites with like neighbours, and to about 0.03 electron. In our tests an imbalance of under 0.2 electron followed the gradient poorly.", "Where the asymmetry is near 1, Vzz's sign and axis say little."]}, "run_times": {"this_property": ["r²SCAN single point with electric field gradients (12 atoms, 160 k-points): 44 s on 4 vCPUs (Intel Xeon).", "r²SCAN single point (12 atoms, 160 k-points): 48 s on 4 vCPUs (Intel Xeon).", "Together these used 6.1 vCPU-minutes."]}}